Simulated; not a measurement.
{"formula": "HgTe", "space_group": "P3_221", "property": "point defect", "of": {"defect": "Te on Hg's site"}, "method": {"name": "r²SCAN+rVV10 supercell at one k-point, searched from several starting structures in PBEsol, corrected for its size, and set against HSE06's band edges", "program": "VASP 6.6.1, with our DFT code for the band edges and the permittivity, and pydefect 0.10.1 for the correction", "known_error": "This sort of defect wasn't checked systematically, but donors' levels deeper than 0.1 eV were 0.4 eV from measured ones on average, and anion vacancies' 0.6 eV; formation energies were 0.5 eV off for Schottky and Frenkel pairs, nearly all in halides, and a like calculation of neutral oxygen vacancies was 0.8 eV off."}, "notes": ["Charges from +4 to −2 were calculated, in a supercell of 54 atoms whose images lie 13.0 Å apart. There, at one mean-value k-point, away from Γ, VASP relaxed 24 defect structures with PBEsol, and then, with r²SCAN+rVV10, the best at each charge that the defect held. A relaxation stops, often at its first step in the second functional, once it is predicted to gain under 4 meV more in the first or 8 meV in the second, and that gain is counted. One that runs out of steps may have up to 50 meV left. The size correction (after Kumagai and Oba) uses a static permittivity of 28 to 42 by axis.", "The remaining notes are on the crystal's structure and ground state.", "Without spin–orbit coupling, a narrow gap in r²SCAN+rVV10 of a compound of Sb, Te, Hg or Tl can be too wide as well as too narrow."], "caution": "Some of these results are doubtful; see the notes after them.", "structure": {"cell": {"a": 4.558, "c": 10.284}, "sites": [["Hg", "3a", 0.3374, 0, "2/3"], ["Te", "3b", 0.4695, 0, "1/6"]], "relaxed_in": "r²SCAN+rVV10", "starting_structure": "a calculated one from the Materials Project"}, "values": {"host_band_gap_eV": 0.95, "stable_charges": [0, -2], "further_charges_may_be_stable": true, "transition_levels": [{"charges": "0/-2", "above_valence_band_eV": 0.61, "below_conduction_band_eV": 0.34}], "formation_energy_with_fermi_level_at_valence_band_top_eV": {"+2": 0.9, "+1": 0.78, "0": 0.72, "-1": 1.41, "-2": 1.94}, "formation_energy_with_fermi_level_in_mid_gap_eV": 0.72, "growth_for_these_energies": {"favours_the_defect": "most", "chemical_potentials_from_elements_at_0_K_eV": {"Te": 0.0, "Hg": -0.3}, "in_equilibrium_with": ["elemental Te"]}, "opposite_growth": {"chemical_potentials_from_elements_at_0_K_eV": {"Te": -0.3, "Hg": 0.0}, "in_equilibrium_with": ["elemental Hg"], "adds_to_formation_energy_eV": 0.61}, "capture_of_a_carrier": {"charge_before": -2, "captures": "hole", "zero_phonon_line_eV": 0.54, "relaxation_energy_eV": 0.18, "mean_phonon_energy_meV": 8, "huang_rhys_factor": 22.1, "classical_barrier_to_nonradiative_capture_eV": 0.18, "emission_peak_if_radiative_eV": 0.36, "emission_width_at_300_K_eV": 0.23}}, "ground_state": {"method": "r²SCAN+rVV10", "program": "our DFT code", "energy_above_hull_meV_per_atom": 9, "magnetic_order": "none"}, "notes_on_the_results": {"notes": ["Aligned by the mean electrostatic potential, HSE06's valence-band top lies 0.18 eV below r²SCAN+rVV10's, and its conduction-band bottom 0.11 eV above r²SCAN+rVV10's, whose gap is 0.66 eV with the supercell's settings. These values leave out spin–orbit coupling, which narrows the ground state's gap by 0.04 eV. Unless it is said below, a deep level stays put while those edges move, so its depth changes by that edge's shift.", "The level (0/−2) takes more than one electron at once, but there the charge −1 lies 0.07 eV higher, so near that a negative U isn't shown. No positive state was found to be stable in the gap (though the crossing (+1/0) lies only 0.06 eV inside the valence band).", "At a charge of 0, it has 3 Te at 2.80 to 3.08 Å, where Hg had 4 Te at 2.73 to 3.19 Å (of which 1 Te is now 3.49 Å away), and lies 0.6 Å off the site. At a charge of −2, it has 6 Te at 2.92 to 3.45 Å, where Hg had 4 Te at 2.73 to 3.19 Å, and lies 0.3 Å off the site.", "At a charge of +2 it or the atoms near it can rearrange, but the best such structure that was found misses being stable by 0.18 eV where it comes nearest: it has 6 Te at 2.94 to 3.53 Å, where Hg had 6 Te at 2.73 to 3.63 Å.", "At a charge of −2 the defect can capture a hole from the valence-band top, which frees 0.54 eV. The atoms then move, by 7.2 amu^½ Å in mass-weighted distance, and give 0.18 eV to phonons, so the emission peaks at 0.36 eV. Of that relaxation, 0.05 eV is the correction for the cell's size, mostly for the ions' polarisation beyond it. The motion and its forces are only those within the cell. By the forces that set off that motion, the phonons' mean energy is 8 meV, and so the Huang–Rhys factor is 22. That makes the band 0.09 eV wide at half its height in the cold, and 0.23 eV at 300 K. The two states' parabolas cross 0.18 eV up, which is the classical barrier to capture without light. Any error in HSE06's gap passes into these energies. This capture is at the level (−1/−2), 0.54 eV above the valence-band top and 0.42 eV below the conduction-band bottom. That isn't among the levels above, since the state at a charge of −1 misses being stable by 0.07 eV where it comes nearest. In that state, with one unpaired electron and 58% of the atoms' spin on two Te, it has 6 Te at 2.92 to 3.44 Å, where Hg had 4 Te at 2.73 to 3.19 Å. Stiff modes rule the phonons' mean energy, so the Huang–Rhys factor is a lower bound. In our tests in GaN, this method's emission peaks were 0.15 to 0.9 eV too low.", "Not every starting structure settled in the search for a distortion that traps an electron at a charge of +2, so a lower state at a charge of +1 may have been missed.", "The charge +1 would be stable if its energy weren't taken to move with the valence-band top from r²SCAN to HSE06. In our runs HSE06 gave about two thirds of such defects a positive charge, so any level near that band may be wrong, and +1 may be stable.", "At a charge of +1, where it isn't stable, the last carriers may be the band's own, which only so small a cell holds near the defect. Places off the site weren't searched at a charge of +4, and so small an ion may lie lower at one. Only the nearest neighbours are listed, so longer bonds may be left out.", "The remaining notes are on the crystal's structure and ground state.", "The crystal lies 9 meV per atom above another structure of this formula, a measured one (COD 1537778) in space group F-43m."]}, "run_times": {"this_property": ["Our DFT code, r²SCAN single point, 2 runs (6 atoms): 9 s (75 k-points) and 18 s (243 k-points) on 4 vCPUs (Intel Xeon Platinum 8488C).", "Our DFT code, r²SCAN single point with band energies, 3 runs (6 atoms, 144 k-points): from 12 s (bands at 18 k-points) to 29 s (bands at 113 k-points) on 4 vCPUs, summing to 59 s.", "Our DFT code, HSE06 single point with band energies (6 atoms, 108 k-points, bands at 4 k-points): 56 s on 16 vCPUs (AMD EPYC).", "Our DFT code, r²SCAN DFPT Γ-point phonons, permittivity and Born charges with their ground state (6 atoms, 144 k-points, 576-point k-mesh for the density and further k-points of its own for the field's response): 76 s on 16 vCPUs (AMD EPYC).", "pydefect, finite-size charge corrections, 25 runs: 2 to 3 s each on 4 vCPUs, summing to 59 s.", "Its runs, timed or not, include those on the perfect crystal, and any on an element, but not those behind its hull of competing phases."]}}